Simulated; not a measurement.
{"formula": "Hf3ZrGe2", "space_group": "Fmm2", "property": "optical response and colour of a metal", "method": {"name": "r²SCAN", "program": "dft", "known_error": "In our tests on 21 metals, its reflectance near 633 nm missed the measured one by 4 percentage points in the median, but by 19 to 28 in copper, TiN and AuAl₂, and in an earlier test by 38 in VN."}, "notes": ["The spectrum is that of independent particles, without local fields or spin–orbit coupling. The free electrons' damping isn't calculated, but taken as 0.1 eV. The transitions between bands are smeared by 0.1 eV, and their lifetimes, which would smooth peaks and dips, are left out.", "A reflectance is a flat surface's at normal incidence, and the colour is that of its mirror reflection in daylight. They and ε are means over polarisations. The film is free-standing and has that mean ε, and the sunlight is AM1.5G. The sphere is far smaller than the wavelength, and a value for a range is a mean over photon energy.", "The lowest plasmon is taken as the first energy at which ε₁ rises through zero with an ε₂ under 2, or under 5 if that zero is sharp. The strongest peak of energy loss can lie far higher. Over 8 eV ε₁ often grazes zero, so the plasmon can be many eV wide, and another zero could have counted. Its energy hasn't been tested against measurement."], "structure": {"cell": {"a": 5.31, "b": 9.38, "c": 9.35}, "sites": [["Hf", "4a", 0, 0, 0], ["Hf", "8c", 0, 0.1558, 0.3454], ["Zr", "4a", 0, 0, 0.6897], ["Ge", "8b", 0.25, 0.25, 0.0951]], "relaxed_in": "r²SCAN", "starting_structure": "a calculated one from the Open Quantum Materials Database"}, "values": {"unscreened_plasma_energy_of_free_electrons_eV": 3.71, "least_unscreened_plasma_energy_over_polarisations_eV": 2.81, "polarisation_of_plasmon_and_onset": "along a", "lowest_plasmon_eV": 18.29, "interband_onset_eV": null, "reflectance_percent": {"450 nm": 45, "550 nm": 45, "633 nm": 47, "650 nm": 48}, "permittivity_at_633_nm": {"ε1": 4.8, "ε2": 15}, "interband_ε2": {"0.5 eV": 38, "0.75 eV": 26, "1 eV": 22, "1.25 eV": 21, "1.5 eV": 20, "2 eV": 15, "3 eV": 16, "5 eV": 9.7}, "colour_CIELAB": {"L*": 73, "a*": 1, "b*": 1, "C*": 1}, "sunlight_absorbed_by_an_opaque_piece_percent": 48, "daylight_through_a_10_nm_film_percent": 28, "width_of_hyperbolic_range_eV": 0.0, "absorption_of_a_small_sphere_in_water_um2_per_um3": {"400 to 700 nm": 13, "700 to 1350 nm": 5.4}, "mean_interband_ε2_from_800_to_2500_nm": 24}, "ground_state": {"method": "r²SCAN", "program": "dft", "energy_above_hull_meV_per_atom": 3, "magnetic_order": "none"}, "notes_on_the_results": {"notes": ["The free electrons' plasma energy is 3.71 eV (5.0 along a, 2.8 along b and 2.8 along c). The plasmon is given for light polarised along a, where the crystal conducts best. That polarisation's ε₁ first rises through zero at 2.14 eV, but with an ε₂ of 13 that is too damped to count as a plasmon. The lowest zero that is sharp, or has little loss, is the plasmon at 18.29 eV.", "Up to 8 eV, the mean ε₂ of the transitions between bands has a local peak of 13 at 6.4 eV. For light polarised along a, the ε₂ of the transitions between bands is already over 1 at 0.3 eV, the lowest energy that is looked at, so no onset is given. A clear window, in which it stays under 1 just above the plasmon, is looked for only where the plasmon lies under 5 eV.", "At 633 nm, by axis, ε is −1.7 + 13i along a, 8.2 + 16i along b and 7.9 + 17i along c. Depending on the polarisation, it reflects 49% along a, 45% along b and 46% along c, a contrast of 5 points by the unrounded values.", "The absorption of a small sphere of it in water has no strong, clear peak between 0.5 and 5 eV, but rises to 43 μm² per μm³ by 5 eV. The sphere's plasmon needs ε₁ near −3.5 and a small ε₂.", "From 0.50 eV to 2.13 eV, ε₁ is negative for one polarisation and positive for another, and that is the widest of several such stretches. But to count as hyperbolic it has to be larger in size than ε₂ in both, and no such range is 0.05 eV wide. Within that stretch it comes nearest at 1.16 eV, where ε is −14 + 22i along a, 11 + 22i along b and 13 + 21i along c."]}, "run_times": {"this_property": ["r²SCAN single point with independent-particle optics (6 atoms, 8×8×8 k-mesh, 115 bands, k·p interpolation between the k-points): 2.2 min on 4 vCPUs (AMD EPYC)."]}}